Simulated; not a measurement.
{"formula": "CaTiAs2", "space_group": "R-3m", "property": "band gap", "method": {"name": "HSE06, without phonons or spin–orbit coupling", "program": "dft", "known_error": "In our tests HSE06 closed several narrow gaps, of up to 0.3 eV, and an optical one of 0.75 eV. A zero can also be false where the real crystal has a lower symmetry."}, "values": {"band_gap_eV": 0.0}, "structure": {"cell": {"a": 3.821, "c": 20.081}, "sites": [["Ca", "3a", 0, 0, 0], ["Ti", "3b", 0, 0, 0.5], ["As", "6c", 0, 0, 0.2377]], "relaxed_in": "r²SCAN", "starting_structure": "a calculated one from the Alexandria database"}, "ground_state": {"method": "r²SCAN", "program": "dft", "energy_above_hull_meV_per_atom": 0, "band_gap_eV": 0.0, "magnetic_order": "none"}, "run_times": {"this_property": ["HSE06 single point with band energies (4 atoms, 196 k-points, bands at 3 k-points): 36 s on 16 vCPUs (AMD EPYC)."]}}